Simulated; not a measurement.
{"formula": "Ca2Ni3IrAs4", "space_group": "P-4m2", "property": "Mössbauer parameters", "of": {"nucleus": "193Ir"}, "method": {"name": "r²SCAN", "program": "dft", "known_error": "These runs use the DFT code's usual PAW data, as the ground state did."}, "notes": ["The hyperfine field rests on the calculated magnetic order, leaves out its orbital and dipolar parts, which can be as large, and isn't given as a value. It has hardly been tested at this nucleus, and may be several times off.", "Spin–orbit coupling is left out, which can move the gradients at and beside Ir. In our tests it moved some heavy elements' by next to nothing, and Bi's in Bi₂Se₃ by over half.", "The gradients are those of the magnetic state, whose order, uneven filling of the orbitals or slight distortion can give a site a gradient or an asymmetry that the structure's symmetry forbids.", "The gradient at Ir depends on how its open d shell is filled, which spin–orbit coupling, left out here, can change. In our tests on four salts of Fe with nearly degenerate d orbitals, the splittings were mostly 1.6 to 3 times too large.", "The remaining notes are on the crystal's structure and ground state.", "r²SCAN can give a metal moments that are too large, or that the real one lacks, and can choose the wrong order."], "caution": "The crystal's structure or ground state is in some doubt; see the notes after the results.", "structure": {"cell": {"a": 4.119, "c": 9.752}, "sites": [["Ca", "2g", 0, 0.5, 0.2551], ["Ni", "1a", 0, 0, 0], ["Ni", "2g", 0, 0.5, 0.62], ["Ir", "1b", 0.5, 0.5, 0], ["As", "1c", 0.5, 0.5, 0.5], ["As", "1d", 0, 0, 0.5], ["As", "2g", 0, 0.5, 0.8581]], "relaxed_in": "r²SCAN", "starting_structure": "a calculated one from the Alexandria database"}, "values": {"sites": {"Ir": {"isomer_shift_mm_per_s": -0.65, "quadrupole_splitting_mm_per_s": -1.86, "Vzz_1e21_V_per_m2": -12.0, "asymmetry": 0, "Vzz_axis": "along c", "contact_hyperfine_field_T": null}}}, "ground_state": {"method": "r²SCAN", "program": "dft", "energy_above_hull_meV_per_atom": 35, "magnetic_order": "ferromagnetic", "kind_of_order_is_decided_in_this_method": false}, "notes_on_the_results": {"notes": ["The parameters are for atoms at rest. Velocities are for the γ ray of 73 keV. The splitting has the sign of eQVzz, for the ground level's tabulated quadrupole moment Q of +751 mb (Stone, IAEA, INDC(NDS)-0833, 2021).", "At Ir the calculation gives a contact hyperfine field of +21.7 T, counted as positive along the crystal's net spin moment.", "By Löwdin's projections in the DFT code, Ir's d orbitals hold 8.14 electrons, and dxy + dx²−y² − (dxz + dyz)/2 − dz² is −0.11, with z along the axis of Vzz. These counts move charge from anions to cations, so they compare only between sites with like neighbours, and to about 0.03 electron. A positive imbalance makes Vzz more positive, but uneven p orbitals, which aren't counted, often outweigh it.", "The isomer shift is against Ir metal, from the density at the nucleus by a straight line that is fitted to the measured shifts of 7 sites. So few sites make the known error itself unsure, and five of them are complex ions, which we calculated in salts of our own choice.", "The remaining notes are on the crystal's structure and ground state.", "The magnetic order is undecided, since the lowest states are too close to rank with confidence."]}, "run_times": {"this_property": ["r²SCAN single point with electric field gradients (10 atoms, 2,352 k-points, spin-polarised): 75 s on 16 vCPUs (Intel Xeon).", "r²SCAN single point with electric field gradients on a coarser k-mesh as a check (10 atoms, 1,152 k-points, spin-polarised): 3.8 min on 4 vCPUs (Intel Xeon).", "r²SCAN single point (10 atoms, 576 k-points, spin-polarised): 55 s on 16 vCPUs (AMD EPYC).", "Together these used 50 vCPU-minutes."]}}